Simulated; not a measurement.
{"subject": "Diffusion of one Pt adatom at an A step (with a square microfacet) of Co(0001)", "series": ["Adatoms at an A step (with a square microfacet) of Co(0001), in which the adatom changes", "Pt adatoms at an A step (with a square microfacet) of metals' close-packed faces, in which the substrate's metal changes"], "substrate": "The cell has Co₁₀₈ and one adatom, in 7.55 × 17.90 Å at 90°, and is 24.5 Å high. It was cut from the hcp crystal (a = 2.516 Å in RPBE, and r²SCAN+rVV10's c/a of 1.626), with close-packed rows along x, and its lowest 54 atoms are held. The slab is the vicinal (1 0 -1 8) face, whose straight steps have no kinks and lie only four or five rows apart. In RPBE the slab's moments of over 0.3 μB are all parallel. The clean slab was relaxed in each semilocal method, also from one random shake, which found nothing lower by over 0.02 eV. No other reconstruction was tried, whatever the real face does.", "method": {"RPBE": "Plane-wave PAW in the DFT code, with a cutoff of 420 eV (the middle of a smooth one), 4 × 2 k-points shifted off Γ, Gaussian smearing of 0.15 eV extrapolated to zero, and a dipole correction. Spin is collinear, with a free moment. Each site and saddle is converged to 0.03 eV/Å on DFT's own forces, and each saddle's DFT curvature along its path is negative or nearly zero, unless a doubt says otherwise. Forces had an SCF tolerance of 1e-6 eV an atom, which is looser than the default. Each energy had the default, and the program's search for lower electronic states. In a magnetic slab that search keeps the order of the slab's moments.", "r²SCAN+rVV10": "Converged in the same way at its own lattice constant (-2.1%), with a cutoff of 570 eV. RPBE's points didn't give its barriers, so it had a search of its own, from those paths.", "search": "The learned potential PET-OMat-S v1.0.0, corrected to this case's 100 RPBE points, proposed the structures. From 16 unlike places it found 5 sites and traced 4 paths between sites, and 2 exchanges with one surface atom, of which DFT followed the lowest if it came within about 0.6 eV of the hops. Every energy here is DFT's, but which sites a saddle joins, and the stability of each point in other directions, rest on that corrected potential.", "left_out": "The energies have no zero-point or thermal part, and no spin–orbit coupling. The cell is neutral, and the surface has no defects but those named."}, "known_errors": ["Against 5 measured barriers along steps, r²SCAN+rVV10's median error is 35% (0.27 eV), and against 10 measured Ehrlich–Schwoebel barriers it is 0.15 eV (120% of their mean size), with 0.68 eV the worst. PBEsol's are 39% and 136%, and RPBE's 30% and 98%. Always guessing the median measured value would err by 18% and 0.05 eV (44%), so both miss our marks. It was noticed afterwards that one measured descent probably counts from a trap at the step's brink. Counted so, r²SCAN+rVV10's median error falls to 0.10 eV (85%), which still misses. Real steps have kinks, at which descent can be easier. On flat faces, mostly of metals, r²SCAN+rVV10's barriers have a median error of 26% against 87 measurements, which misses our mark of 20%.", "Against 26 measured adsorption energies of metal atoms, nearly all on metals, r²SCAN+rVV10's median error is 26% (0.53 eV; always guessing the measured median gives 15%), and it binds too strongly in 21. That misses our mark of 10%.", "A harder search from other starts, begun on another potential, was made for 7 random cases of this sort (1 slower one had not ended, and may do worse). It changed none of 27 barriers by over 0.03 eV, and 1 more had a value in only one of the searches. Rearranged structures are only met by chance, and it met one over 0.1 eV below the usual search's lowest in none of those cases.", "In 4 random cases at steps, one more layer with a finer k-mesh and more vacuum changed barriers by a mean of 0.02 eV (4% of their mean size) and at most 0.05 eV, and adsorption energies by a mean of 0.01 eV (1% or less of their mean size) and at most 0.01 eV. It changed one case's Ehrlich–Schwoebel barriers by more, from +0.09 to -0.06 eV by a hop, and from -0.07 to -0.16 by exchange. Wider terraces weren't tried. "], "meanings": "An adsorption energy is from the clean slab and the free atom, and is negative where the atom binds. The terrace's hop runs along the step, between the first and second rows behind the edge's own. A barrier for descending counts from the lowest site at the brink, or from the terrace's if the brink has none. An Ehrlich–Schwoebel barrier is the descent's saddle less that of the terrace's hop. In an exchange the adatom takes the place of an atom of the edge, and pushes it out to the step's foot. Exchange on the terrace and along the foot isn't covered, though on some (100) faces it is the terrace's easier move.", "doubts": ["Some of these results are doubtful; see the notes after them."], "energies_eV": {"barrier for hopping on the terrace": {"RPBE": 0.161, "r²SCAN+rVV10": 0.136}, "barrier for hopping along the step's foot": {"RPBE": 0.525, "r²SCAN+rVV10": 0.548}, "barrier for descending by a hop": {"RPBE": 0.68, "r²SCAN+rVV10": 0.835}, "Ehrlich–Schwoebel barrier, by a hop": {"RPBE": 0.327, "r²SCAN+rVV10": 0.604}, "barrier for descending by exchange": {"RPBE": 0.304, "r²SCAN+rVV10": 0.018}, "Ehrlich–Schwoebel barrier, by exchange": {"RPBE": -0.049, "r²SCAN+rVV10": -0.213}, "energy at the step's foot, from the terrace": {"RPBE": -0.905, "r²SCAN+rVV10": -1.011}, "adsorption energy at the step's foot": {"RPBE": -5.336, "r²SCAN+rVV10": -6.477}}, "rates_per_second": {"about": "At 25, 100, 250 and 400 °C, for crossing one copy of that saddle from the site that its barrier counts from, by transition-state theory with no tunnelling or recrossing. Every method takes RPBE's prefactors, which treat the adatom alone, on a held slab, as a quantum harmonic oscillator. The prefactors haven't been checked against measurements, and an error of 0.1 eV in a barrier changes a rate 49-fold at 25 °C and 5.6-fold at 400 °C.", "hopping on the terrace": {"prefactor": "1.6e12, 1.6e12, 1.6e12, 1.6e12 (from vibrations of 1.8, 1.9 and 4.1 THz at the site, and 2.2 and 4.1 THz across the saddle)", "RPBE": "3.1e9, 1.1e10, 4.6e10, 1.0e11", "r²SCAN+rVV10": "8.2e9, 2.4e10, 8.0e10, 1.6e11"}, "hopping along the step's foot": {"prefactor": "2.5e12, 2.5e12, 2.5e12, 2.5e12 (from vibrations of 2.2, 2.8 and 3.6 THz at the site, and 2.4 and 3.7 THz across the saddle)", "RPBE": "3.3e3, 2.0e5, 2.2e7, 2.9e8", "r²SCAN+rVV10": "1.4e3, 9.8e4, 1.3e7, 1.9e8"}, "descending by a hop": {"prefactor": "1.7e12, 1.7e12, 1.7e12, 1.7e12 (from vibrations of 2.0, 2.0 and 4.2 THz at the site, and 2.3 and 4.2 THz across the saddle)", "RPBE": "5.6e0, 1.1e3, 4.9e5, 1.4e7", "r²SCAN+rVV10": "1.3e-2, 9.2e0, 1.6e4, 9.7e5"}, "descending by exchange": {"prefactor": "1.6e12, 1.6e12, 1.6e12, 1.6e12 (assumed to be that for hopping on the terrace, so these rates may be tenfold off or more)", "note": "The barrier is under 3 kT from 25 °C in r²SCAN+rVV10. The motion is then no longer by separate hops, and the rate is only a scale.", "RPBE": "1.2e7, 1.3e8, 1.9e9, 8.7e9", "r²SCAN+rVV10": "8.1e11, 9.3e11, 1.1e12, 1.2e12"}}, "sites_and_saddles_in_RPBE": {"terrace site": {"nearest_neighbours_A": "2 Co at 2.43, 1 Co at 2.44", "distance_beyond_the_edge's_row_A": -2.82, "height_over_the_edge's_row_A": 2.0, "most_displaced_atom_of_the_slab": "Co, by 0.09 Å", "adatom's_Bader_charge_e": -0.52, "adatom's_Hirshfeld_moment_muB_along_the_top_layer's": 0.64, "change_in_the_work_function_eV": -0.08, "atoms_around_the_adatom_A": "Pt 0.00 0.00 0.00; Co -1.32 1.15 -1.69; Co 1.32 1.15 -1.69; Co 0.00 -1.08 -2.19; Co 0.00 3.23 -1.29; Co -2.52 -1.00 -2.20; Co 2.52 -1.00 -2.20; Co 0.00 0.85 -3.80"}, "saddle on the terrace": {"energy_over_the_terrace_site_eV": 0.161, "nearest_neighbours_A": "1 Co at 2.40, 1 Co at 2.41, 1 Co at 2.58", "distance_beyond_the_edge's_row_A": -3.33, "height_over_the_edge's_row_A": 2.0, "most_displaced_atom_of_the_slab": "Co, by 0.15 Å", "adatom's_Bader_charge_e": -0.52, "adatom's_Hirshfeld_moment_muB_along_the_top_layer's": 0.63, "change_in_the_work_function_eV": -0.08, "adatom's_rough_share_of_the_motion_along_the_path": 0.8, "atoms_around_the_adatom_A": "Pt 0.00 0.00 0.00; Co 0.40 1.74 -1.61; Co -0.98 -0.59 -2.12; Co 1.57 -0.51 -1.98; Co -2.14 1.58 -1.58; Co 2.89 1.61 -1.64; Co 0.32 -2.65 -2.60; Co -0.92 1.35 -3.70; Co -0.91 3.77 -1.20; Co -3.47 -0.51 -2.12"}, "site at the brink": {"energy_over_the_terrace_site_eV": -0.192, "nearest_neighbours_A": "2 Co at 2.42, 1 Co at 2.44", "distance_beyond_the_edge's_row_A": -0.59, "height_over_the_edge's_row_A": 1.93, "most_displaced_atom_of_the_slab": "Co, by 0.12 Å", "adatom's_Bader_charge_e": -0.55, "adatom's_Hirshfeld_moment_muB_along_the_top_layer's": 0.6, "change_in_the_work_function_eV": 0.01, "atoms_around_the_adatom_A": "Pt 0.00 0.00 0.00; Co 1.35 1.08 -1.70; Co -1.35 1.08 -1.70; Co 0.00 -1.15 -2.16; Co -2.52 -1.08 -2.18; Co 2.52 -1.08 -2.18; Co 0.00 0.79 -3.76"}, "saddle of the descent by a hop": {"energy_over_the_terrace_site_eV": 0.488, "nearest_neighbours_A": "2 Co at 2.35", "distance_beyond_the_edge's_row_A": 1.1, "height_over_the_edge's_row_A": 1.68, "most_displaced_atom_of_the_slab": "Co, by 0.09 Å", "adatom's_Bader_charge_e": -0.49, "adatom's_Hirshfeld_moment_muB_along_the_top_layer's": 0.64, "change_in_the_work_function_eV": 0.13, "adatom's_rough_share_of_the_motion_along_the_path": 0.96, "atoms_around_the_adatom_A": "Pt 0.00 0.00 0.00; Co 1.31 -0.71 -1.82; Co -1.31 -0.71 -1.82; Co 0.00 -2.78 -2.31; Co 1.27 1.22 -3.37; Co -1.27 1.22 -3.37; Co 0.00 -0.90 -3.90"}, "saddle of the descent by exchange": {"energy_over_the_terrace_site_eV": 0.112, "nearest_neighbours_A": "1 Co at 2.41, 1 Co at 2.48, 1 Co at 2.57, 1 Co at 2.59", "distance_beyond_the_edge's_row_A": -0.51, "height_over_the_edge's_row_A": 1.49, "most_displaced_atom_of_the_slab": "Co, by 1.28 Å, with its neighbours 1 Co at 2.21, 1 Co at 2.32, 1 Pt at 2.41, 1 Co at 2.56, 1 Co at 2.57 Å", "adatom's_Bader_charge_e": -0.63, "adatom's_Hirshfeld_moment_muB_along_the_top_layer's": 0.53, "change_in_the_work_function_eV": 0.04, "adatom's_rough_share_of_the_motion_along_the_path": 0.3, "atoms_around_the_adatom_A": "Pt 0.00 0.00 0.00; Co -0.89 1.91 -1.17; Co 1.05 -1.36 -1.78; Co -1.47 -1.24 -1.71; Co 2.12 0.79 -1.26; Co -2.92 0.78 -1.29; Co 1.00 0.62 -3.35; Co -1.48 0.63 -3.31; Co -0.23 -3.39 -2.28; Co -0.23 -1.50 -3.86; Co -0.13 2.82 -3.04; Co 3.53 -1.31 -1.80"}, "site at the step's foot": {"energy_over_the_terrace_site_eV": -0.905, "nearest_neighbours_A": "4 Co at 2.53, 1 Co at 2.57", "distance_beyond_the_edge's_row_A": 2.21, "height_over_the_edge's_row_A": 0.14, "most_displaced_atom_of_the_slab": "Co, by 0.05 Å", "adatom's_Bader_charge_e": -0.58, "adatom's_Hirshfeld_moment_muB_along_the_top_layer's": 0.52, "change_in_the_work_function_eV": 0.02, "atoms_around_the_adatom_A": "Pt 0.00 0.00 0.00; Co -1.31 -0.21 -2.16; Co 1.31 -0.21 -2.15; Co -1.29 -2.09 -0.61; Co 1.29 -2.10 -0.61; Co 0.00 1.93 -1.69; Co 0.00 -2.35 -2.68; Co -2.52 1.92 -1.73; Co 2.52 1.92 -1.73; Co 0.00 0.94 -3.96"}, "saddle along the step's foot": {"energy_over_the_terrace_site_eV": -0.38, "nearest_neighbours_A": "1 Co at 2.42, 1 Co at 2.51, 2 Co at 2.58", "distance_beyond_the_edge's_row_A": 2.6, "height_over_the_edge's_row_A": 0.08, "most_displaced_atom_of_the_slab": "Co, by 0.17 Å", "adatom's_Bader_charge_e": -0.56, "adatom's_Hirshfeld_moment_muB_along_the_top_layer's": 0.45, "change_in_the_work_function_eV": 0.02, "adatom's_rough_share_of_the_motion_along_the_path": 0.87, "atoms_around_the_adatom_A": "Pt 0.00 0.00 0.00; Co 0.00 -0.60 -2.35; Co 0.00 -2.42 -0.68; Co 1.26 1.50 -1.68; Co -1.26 1.50 -1.68; Co 2.51 -0.59 -2.15; Co -2.52 -0.59 -2.16; Co 2.51 -2.50 -0.65; Co -2.52 -2.50 -0.65; Co 0.00 3.63 -1.28; Co 1.26 -2.73 -2.73; Co -1.27 -2.73 -2.73"}}, "clean_surface": {"work_function_eV": {"RPBE": 4.43, "r²SCAN+rVV10": 4.72}, "largest_Hirshfeld_moment_of_an_atom_muB": {"RPBE": 1.9, "r²SCAN+rVV10": 2.0}}, "free_atom": {"moment_muB": {"RPBE": 2.0, "r²SCAN+rVV10": 2.0}}, "notes_on_the_results": {"doubts": ["The separate search in r²SCAN+rVV10 gave a lower barrier for descending by exchange. Its saddle isn't quite RPBE's, so the difference may be a missed path's, and not the functional's."]}, "run_times": ["r²SCAN+rVV10 relaxation of a bulk metal in the DFT code (2 atoms): 14 s on 8 vCPUs (AMD EPYC).", "r²SCAN+rVV10 relaxation of a clean slab (108 atoms): 966 s on 16 vCPUs (AMD EPYC).", "RPBE relaxation of a bulk metal in the DFT code (2 atoms): 13 s on 8 vCPUs (AMD EPYC).", "RPBE relaxation of a clean slab, 2 runs (108 atoms): 85 to 356 s each on 16 vCPUs (AMD EPYC).", "search for sites and paths on the learned potential PET-OMat-S v1.0.0 (109 atoms): 329 s on 8 vCPUs (AMD EPYC).", "RPBE single points that steer the search in the DFT code, 11 runs (109 atoms): 127 to 660 s each on 16 vCPUs (AMD EPYC, AMD EPYC 9755, Intel Xeon, Intel Xeon 6975P-C).", "search for sites and paths on the learned potential PET-OMat-S v1.0.0, corrected to the DFT points so far, 7 runs (109 atoms): 258 to 833 s each on 8 vCPUs (AMD EPYC, Intel Xeon).", "RPBE points that settle a minimum, and its search for lower states, in the DFT code, 5 runs (109 atoms): 568 to 1,841 s each on 16 vCPUs (AMD EPYC, Intel Xeon, Intel Xeon 6975P-C).", "RPBE points that settle a saddle, and its search for lower states, in the DFT code, 7 runs (109 atoms): 471 to 9,673 s each on 16 vCPUs (AMD EPYC, AMD EPYC 9755, Intel Xeon, Intel Xeon 6975P-C).", "RPBE single point of a clean slab, with the search for lower states, in the DFT code (108 atoms): 339 s on 16 vCPUs (AMD EPYC).", "RPBE states of a free atom in the DFT code (1 atoms): 24 s on 8 vCPUs (AMD EPYC).", "RPBE single points for the adatom's vibrations in the DFT code, 6 runs (109 atoms): 603 to 2,032 s each on 16 vCPUs (AMD EPYC 9755, Intel Xeon).", "r²SCAN+rVV10 single point of a clean slab, with the search for lower states, in the DFT code (108 atoms): 2,148 s on 16 vCPUs (AMD EPYC).", "r²SCAN+rVV10 states of a free atom in the DFT code (1 atoms): 323 s on 8 vCPUs (AMD EPYC).", "r²SCAN+rVV10 points that settle a minimum, and its search for lower states, in the DFT code, 3 runs (109 atoms): 1,167 to 2,797 s each on 32 vCPUs (AMD EPYC).", "r²SCAN+rVV10 points that settle a saddle, and its search for lower states, in the DFT code, 7 runs (109 atoms): 1,445 to 10,842 s each on 32 vCPUs (AMD EPYC, Intel Xeon, Intel Xeon 6975P-C).", "search for sites and paths on the learned potential PET-MAD-S v1.6.0, corrected to the DFT points so far, 5 runs (109 atoms): 321 to 1,101 s each on 8 vCPUs (AMD EPYC, Intel Xeon).", "r²SCAN+rVV10 single points that steer the search in the DFT code, 2 runs (109 atoms): 386 to 575 s each on 16 vCPUs (AMD EPYC).", "convergence of a site or saddle in the DFT code, with no result as it ran out of memory, 3 runs: 1,877 to 2,877 s each on 16 vCPUs (AMD EPYC, AMD EPYC 9755).", "r²SCAN+rVV10 points that settle a minimum, and its search for lower states, in the DFT code (109 atoms): 2,951 s on 16 vCPUs (Intel Xeon 6975P-C)."]}